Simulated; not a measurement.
{"property": "core-level binding energies and their shifts (XPS)", "surface": "α-cristobalite SiO₂(101) with 4.9 single silanols per nm²", "species": "Al(NMe2)3 (tris(dimethylamido)aluminium), after a reaction on the surface. It has become C6H19AlN3 (with H from the slab, bonded to the surface's O). Within the slab 1 O–H bond opened.", "structure_from": "r²SCAN+rVV10 in our DFT code relaxed it, after a search with a learned potential. That search was for the whole adsorbate and met this product on the way, so other products may lie lower, and the barrier to it wasn't calculated. In that functional it lies at -3.23 eV from the clean slab and the free adsorbate.", "series": ["Core levels of the products of the adsorption of compounds of Al on α-cristobalite SiO₂(101) with 4.9 single silanols per nm², changing the ligands", "Core levels of the products of the adsorption of the compounds M(NMe2)3 on α-cristobalite SiO₂(101) with 4.9 single silanols per nm², changing the central atom M", "Core levels of the products of the adsorption of Al(NMe2)3 on hydroxylated crystalline oxides, changing the oxide", "Core levels of the products of the adsorption of Al(NMe2)3 on hydroxylated SiO₂, changing its form and face", "Core levels of the products of the adsorption of Al(NMe2)3 on the metals, nitrides and oxides that meet in selective deposition, changing the surface"], "slab": "The slab was cut from the bulk crystal, with two sheets of tetrahedra. Its lowest layers are held at the bulk's places, and their cut bonds are capped with H. Its top was annealed with the learned potential PET-MAD-S 1.6, and r²SCAN+rVV10 then chose among several forms. Here its cell has 64 O, 32 Si, 34 H, Al, 6 C and 3 N in all, on 1.63 nm², which makes 0.61 of the added species per nm².", "definition": "A binding energy is the energy that takes one electron out of that atom's core shell, with the other electrons relaxed and the nuclei held, as in the main line of an X-ray photoelectron spectrum (XPS). It counts from the clean face's vacuum level, with the substrate's own lines held where they are on the clean face, as spectra are aligned in practice. A measured spectrum counts from the sample's Fermi level, and so lies several eV lower, so it's the distances between the lines here, the substrate's included, that compare with one. A shift is this line less the other, so that a positive one is a higher binding energy. Its initial-state part is the change in the depth of the shell's Kohn–Sham level without a hole, and its final-state part is the rest, which is negative where the hole is better screened. Satellites, multiplets and vibrations are left out.", "method": "Plane-wave PAW DFT in VASP 6.6.1, in r²SCAN, HSE06 and PBEsol, all on that one structure, with a cutoff of 450 eV, real-space projectors, Gaussian smearing of 0.05 eV, the Γ point, and the Coulomb kernel cut off across the vacuum. The PAW files are O, Si_GW, H, Al_GW, C and N_GW. Each energy is the difference of two self-consistent total energies, with and without the hole (ΔSCF). The hole is spherical and has no spin, and the rest of the core is frozen. The runs have no spin. The electron leaves the slab. Our own classical correction turns the thin slab, with a hole in every cell, into a thick solid with one hole. It treats the hole as a charge in a layered dielectric (after Komsa and Pasquarello, Phys. Rev. Lett. 110, 095505, 2013), whose permittivity is the slab's own answer to a field in r²SCAN. With a hole the bands' fillings are held, with few or no empty bands, so VASP's warnings of too few bands and of their order are expected. The energy is minimised until a step gains under 3 meV, or for at most 16 steps (twice, if those still gain over 30), in PBEsol from the ground state's orbitals, and then in each other functional from the last one's. That aims at the state which grows out of the ground state, though where the hole pulls an empty level down, electrons can drift into it. Charges are Bader's, from critic2, and count the hole's own. They're only a rough guide to a shift, since a hole makes its atom's basin swell, and the border between two atoms of one element moves easily. So a species' gain of Bader electrons overstates what the hole draws from the slab, most of all where its atom is bonded to the surface. A bond here is a distance within about 0.4 Å of the sum of two covalent radii. For H that is 0.3 Å, so a line's fragment may be named without an H that bridges to the surface.", "scale": "The calculation gives only differences, so each functional is made to match one measured line of each element, which no shift depends on: Al 2p3/2 at 72.7 eV from the Fermi level in aluminium (as given by Preobrajenski et al., 2021), with HSE06 made to match r²SCAN on AlCl3 gas instead; N 1s at 405.52 eV in NH3 gas (as given by Jana and Herbert, 2023); C 1s at 290.84 eV in CH4 gas (as given by Wang and Chong, 2025); O 1s at 539.9 eV in H2O gas (as given by Ozaki et al., 2016); Si 2p3/2 at 107.1 eV in SiH4 gas (our estimate from the 107.3 eV that Ozaki et al., 2016 give for Si 2p, which we take for the doublet's centre). ", "known_errors": "Our lab check was on OH, water and small molecules on oxides, half of them on TiO₂. r²SCAN missed 14 measured shifts between two lines of one element in one sample by 0.30 eV on average, or 11% of their mean size (HSE06 by 0.31 eV and PBEsol by 0.29 eV), and by 1.1 at most, and had the right sign in 14 of the 14 of 0.2 eV or more. It missed 4 distances between lines of unlike elements by 0.34 eV on average, or 0.16% (HSE06 by 0.26 eV and PBEsol by 0.53 eV), and by 0.5 at most. That met our own marks. It had no case like this one, with such a species on this sort of substrate, so these values' errors may be larger. The scale of Al is set in a metallic crystal, and carries over to other materials less well. On such scales r²SCAN's binding energies of gases were off from measurements by -0.1 to +0.1 eV for Sn, -1.2 to -0.3 eV for Ti, -1.1 to -0.3 eV for Cr, +0.3 to +0.4 eV for Fe and +0.2 to +0.9 eV for Co (at most 0.3%), and no other element was tested. A distance between such a line and another element's has that error too, and shifts between like compounds should be surer. On the molecules by which we chose the PAW files, r²SCAN's shifts differed on average from those of all-electron PySCF, whose whole core relaxes, by 0.15 eV for Al (6%; 6 molecules; 0.09 eV in the final-state part alone), 0.04 eV for N (1%; 8 molecules; 0.02 eV in the final-state part alone), 0.05 eV for C (1%; 10 molecules; 0.03 eV in the final-state part alone), 0.03 eV for O (2%; 8 molecules; 0.05 eV in the final-state part alone) and 0.18 eV for Si (7%; 6 molecules; 0.11 eV in the final-state part alone). In tests on a few insulators and semiconductors, a line moved by 0.03 eV on average and 0.16 at most with the holes twice as far apart, at the same coverage (21 holes, in PBEsol); by 0.03 eV on average and 0.10 at most with a thicker slab (9 holes, in PBEsol); by 0.01 eV on average and 0.08 at most with a finer k-mesh (15 holes, in PBEsol); by 0.03 eV on average and 0.13 at most with a cutoff of 600 eV and exact projectors (9 holes, in r²SCAN). Between our thin slabs of one compound, the distance of the substrate's own lines from each other varies by up to about 0.4 eV (0.7 in SrTiO₃). No shift of a surface species from a free molecule was checked against measurements, and such a one also has the error of the face's vacuum level. The lines are for this coverage, and include the field of the species in the other cells. In three PBEsol tests outside metals, a quarter of the coverage moved a line by 0.14 to 0.37 eV, or 14 to 27% of the species' change to the vacuum level. A line also depends on its structure: bonds 0.02 Å shorter moved one molecule's Hf 4f by 0.22 eV.", "substrate": {"about": "Its own lines are of a hole on one atom near the clean slab's middle, which is only 4 Å under its outermost atoms, moved by their initial-state shifts to the mean of that element's atoms there.", "binding_energy_eV": {"Si 2p3/2": {"r²SCAN": 108.64, "HSE06": 108.69, "PBEsol": 108.4}, "O 1s": {"r²SCAN": 537.97, "HSE06": 537.95, "PBEsol": 537.94}}, "electronic_permittivity_in_the_slab's_middle_in_r²SCAN": 2.2, "change_of_the_vacuum_level_from_the_clean_face's_in_r²SCAN_eV": -0.83}, "lines": [{"line": "Al 2p3/2", "atom": "Al1", "which_is": "Al in C6H19AlN3, bonded to 3 N, and to O of the surface", "atoms_like_it_with_itself": 1, "bond_lengths_ang": {"N": [1.79, 1.86, 1.99], "surface O": [1.72]}, "height_over_the_clean_face's_outermost_heavy_atom_ang": 1.6, "binding_energy_eV": {"r²SCAN": 79.05, "HSE06": 79.02, "PBEsol": 78.88}, "shifts": [{"from": "free Al(NMe2)3's Al bonded to 3 N", "eV": {"r²SCAN": 0.38, "HSE06": 0.33, "PBEsol": 0.32}, "initial-state_part_in_r²SCAN_eV": 0.84, "final-state_part_in_r²SCAN_eV": -0.46}], "in_r²SCAN": {"bader_charge_without_and_with_the_hole_e": [2.44, 2.82], "species'_gain_of_bader_electrons_with_the_hole": 0.16, "correction_for_the_hole's_images_already_included_eV": 2.26}}, {"line": "N 1s", "atom": "N2", "which_is": "N in C6H19AlN3, bonded to 2 C and Al", "atoms_like_it_with_itself": 1, "bond_lengths_ang": {"C": [1.44, 1.45], "Al": [1.79]}, "height_over_the_clean_face's_outermost_heavy_atom_ang": 2.7, "binding_energy_eV": {"r²SCAN": 403.26, "HSE06": 403.28, "PBEsol": 403.4}, "shifts": [{"from": "free Al(NMe2)3's N bonded to 2 C and Al", "eV": {"r²SCAN": -0.17, "HSE06": -0.17, "PBEsol": -0.19}, "initial-state_part_in_r²SCAN_eV": 0.26, "final-state_part_in_r²SCAN_eV": -0.43}], "in_r²SCAN": {"bader_charge_without_and_with_the_hole_e": [-1.51, -1.29], "species'_gain_of_bader_electrons_with_the_hole": 0.07, "correction_for_the_hole's_images_already_included_eV": 2.35}}, {"line": "N 1s", "atom": "N3", "which_is": "N in C6H19AlN3, bonded to 2 C and Al", "atoms_like_it_with_itself": 1, "bond_lengths_ang": {"C": [1.46, 1.46], "Al": [1.86]}, "hydrogen_bonds": ["accepted from O, 1.54 Å from the H"], "height_over_the_clean_face's_outermost_heavy_atom_ang": 1.7, "binding_energy_eV": {"r²SCAN": 403.88, "HSE06": 403.92, "PBEsol": 404.02}, "shifts": [{"from": "free Al(NMe2)3's N bonded to 2 C and Al", "eV": {"r²SCAN": 0.44, "HSE06": 0.47, "PBEsol": 0.42}, "initial-state_part_in_r²SCAN_eV": 1.03, "final-state_part_in_r²SCAN_eV": -0.59}], "in_r²SCAN": {"bader_charge_without_and_with_the_hole_e": [-1.46, -1.28], "species'_gain_of_bader_electrons_with_the_hole": 0.13, "correction_for_the_hole's_images_already_included_eV": 2.25}}, {"line": "C 1s", "atom": "C4", "which_is": "C in C6H19AlN3, bonded to 3 H and N", "atoms_like_it_with_itself": 4, "bond_lengths_ang": {"H": [1.09, 1.1, 1.1], "N": [1.44]}, "height_over_the_clean_face's_outermost_heavy_atom_ang": 4.1, "binding_energy_eV": {"r²SCAN": 291.18, "HSE06": 291.21, "PBEsol": 291.14}, "shifts": [{"from": "free Al(NMe2)3's C bonded to 3 H and N", "eV": {"r²SCAN": 0.14, "HSE06": 0.15, "PBEsol": 0.11}, "initial-state_part_in_r²SCAN_eV": 0.62, "final-state_part_in_r²SCAN_eV": -0.48}], "in_r²SCAN": {"bader_charge_without_and_with_the_hole_e": [0.45, -0.72], "species'_gain_of_bader_electrons_with_the_hole": 0.06, "range_of_the_like_atoms'_initial-state_shifts_from_this_one_eV": [-0.31, 0.22], "correction_for_the_hole's_images_already_included_eV": 2.43}}, {"line": "C 1s", "atom": "C5", "which_is": "C in C6H19AlN3, bonded to 3 H and N", "atoms_like_it_with_itself": 2, "bond_lengths_ang": {"H": [1.09, 1.09, 1.09], "N": [1.48]}, "height_over_the_clean_face's_outermost_heavy_atom_ang": 2.0, "binding_energy_eV": {"r²SCAN": 291.84, "HSE06": 291.88, "PBEsol": 291.75}, "shifts": [{"from": "free Al(NMe2)3's C bonded to 3 H and N", "eV": {"r²SCAN": 0.8, "HSE06": 0.82, "PBEsol": 0.72}, "initial-state_part_in_r²SCAN_eV": 1.36, "final-state_part_in_r²SCAN_eV": -0.56}], "in_r²SCAN": {"bader_charge_without_and_with_the_hole_e": [0.27, -0.81], "species'_gain_of_bader_electrons_with_the_hole": 0.06, "range_of_the_like_atoms'_initial-state_shifts_from_this_one_eV": [0.0, 0.37], "correction_for_the_hole's_images_already_included_eV": 2.28}}, {"line": "N 1s", "atom": "N6", "which_is": "N in C6H19AlN3, bonded to H, 2 C and Al", "atoms_like_it_with_itself": 1, "bond_lengths_ang": {"H": [1.02], "C": [1.48, 1.48], "Al": [1.99]}, "hydrogen_bonds": ["donated to O, 2.06 Å from the H"], "height_over_the_clean_face's_outermost_heavy_atom_ang": 2.1, "binding_energy_eV": {"r²SCAN": 406.38, "HSE06": 406.45, "PBEsol": 406.4}, "shifts": [{"from": "free Al(NMe2)3's N bonded to 2 C and Al", "eV": {"r²SCAN": 2.94, "HSE06": 3.0, "PBEsol": 2.8}, "initial-state_part_in_r²SCAN_eV": 3.09, "final-state_part_in_r²SCAN_eV": -0.15}], "in_r²SCAN": {"bader_charge_without_and_with_the_hole_e": [-1.32, -1.25], "species'_gain_of_bader_electrons_with_the_hole": 0.08, "correction_for_the_hole's_images_already_included_eV": 2.3}}, {"line": "O 1s", "atom": "O7", "which_is": "surface O bonded to Si, and to Al of the species", "atoms_like_it_with_itself": 1, "bond_lengths_ang": {"Si": [1.58], "species Al": [1.72]}, "height_over_the_clean_face's_outermost_heavy_atom_ang": 0.0, "binding_energy_eV": {"r²SCAN": 536.75, "HSE06": 536.69, "PBEsol": 536.77}, "shifts": [{"from": "the substrate's own line", "eV": {"r²SCAN": -1.22, "HSE06": -1.26, "PBEsol": -1.17}, "initial-state_part_in_r²SCAN_eV": -1.07, "final-state_part_in_r²SCAN_eV": -0.15}], "in_r²SCAN": {"bader_charge_without_and_with_the_hole_e": [-1.62, -0.89], "correction_for_the_hole's_images_already_included_eV": 2.13}}], "agreement_of_the_functionals": {"shifts_whose_sign_they_agree_on": 7, "shifts_whose_sign_they_disagree_on": 0, "their_mean_span": "0.08 eV, or 9% of the shifts' mean size"}, "clean_face's_top_atoms'_binding_energies_in_r²SCAN_eV": ["O bonded to H and Si, 0.3 Å deep: 538.52", "O bonded to 2 Si, 1.3 Å deep: 538.13", "O bonded to 2 Si, 1.9 Å deep: 538.04", "O bonded to 2 Si, 2.9 Å deep: 537.98"], "structure": {"about": "In Å, with z along the outward normal. The atoms with lines are numbered, and the rest of the species and the slab's nearest atoms follow.", "cell_ang": [[12.857, 0.0, 0.0], [-2.052, 12.692, 0.0], [0.0, 0.0, 23.0]], "atoms": ["Al1 0.00 0.00 0.00", "N2 0.25 1.39 1.10", "N3 -1.68 -0.78 0.07", "C4 -0.18 1.46 2.48", "C5 2.64 -1.02 0.34", "N6 1.24 -1.47 0.52", "O7 0.61 0.25 -1.59", "H 1.07 -2.23 -0.14", "C 0.90 2.62 0.70", "H -0.90 2.28 2.65", "H -0.68 0.53 2.79", "H 0.66 1.63 3.17", "H 1.25 2.55 -0.33", "H 1.78 2.84 1.33", "H 0.23 3.49 0.78", "C 1.02 -1.96 1.89", "H 3.34 -1.82 0.60", "H 2.81 -0.15 0.97", "H 2.79 -0.74 -0.70", "H 1.22 -1.15 2.58", "H -0.02 -2.28 2.00", "H 1.68 -2.80 2.11", "C -1.85 -2.22 -0.18", "C -2.69 -0.32 1.02", "H -1.10 -2.58 -0.89", "H -2.83 -2.43 -0.61", "H -1.77 -2.81 0.74", "H -2.58 0.76 1.18", "H -2.61 -0.83 1.99", "H -3.70 -0.50 0.63", "H -2.33 -0.23 -1.21", "Si 0.81 0.95 -2.99", "O 1.17 -3.37 -1.86", "H 2.13 -3.34 -1.73", "O -2.89 0.15 -2.02", "O -0.52 1.79 -3.40", "O 2.07 1.98 -2.94", "O 1.08 -0.15 -4.17", "O 4.20 -3.09 -1.69", "O 3.24 -1.40 -3.38", "O -2.17 -2.04 -3.45", "O -0.81 -4.20 -3.48", "O -3.35 -4.40 -2.93", "H -3.00 2.27 -1.68", "Si -3.01 -0.65 -3.41", "Si 4.55 -2.28 -3.07", "H 4.55 -3.99 -1.62", "Si -2.27 -3.60 -3.84", "Si 0.77 -3.90 -3.36"]}, "run_times": ["the ground state of a slab in VASP, in PBEsol and then r²SCAN and then HSE06, with its answer to a field (140 atoms): 1,419 s on 16 vCPUs (AMD EPYC).", "a core hole of a slab in VASP, in PBEsol and then r²SCAN and then HSE06, 7 runs (140 atoms): 635 to 1,004 s each on 16 vCPUs (AMD EPYC)."]}